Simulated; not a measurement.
{"formula": "SnO", "space_group": "Pmn2_1", "property": "point defect", "of": {"defect": "Gd on Sn's site"}, "method": {"name": "HSE06 supercell at one k-point, with the atoms held where r²SCAN+rVV10 left them after a search in PBEsol, and corrected for its size, with the 4f electrons of Gd held in the core, as many as Gd³⁺ has", "program": "VASP 6.6.1, with our DFT code for the band gap and the permittivities, and pydefect 0.10.1 for the correction", "known_error": "This sort of defect wasn't checked systematically, but donors' levels deeper than 0.1 eV were 0.3 eV from measured ones on average, and anion vacancies' 0.5 eV; any level at which the 4f shell of Gd gains or loses an electron is missing, and so is any charge that needs one."}, "notes": ["Charges from +1 to −1 were calculated, in a supercell of 48 atoms whose images lie 9.9 Å apart. There, at one mean-value k-point, away from Γ, VASP relaxed nine defect structures with PBEsol, and then, with r²SCAN+rVV10, the best at each charge that the defect held. A relaxation stops, often at its first step in the second functional, once it is predicted to gain under 4 meV more in the first or 8 meV in the second, and that gain is counted. One that runs out of steps may have up to 50 meV left. The size correction (after Kumagai and Oba) uses a static permittivity of 9.5 to 13.9 by axis.", "Only the nearest neighbours are listed, so longer bonds may be left out.", "A shallow level's depth isn't the hybrid's own, since the model takes its mass and permittivity from the study in r²SCAN.", "The remaining notes are on the crystal's structure and ground state.", "A real form can lie above another if it is made at high pressure or temperature. DFT can also misrank two forms, as r²SCAN puts rutile above anatase, and hcp Co above bcc.", "The gap in r²SCAN+rVV10 is typically 20 to 30% too narrow, by our tests."], "caution": "Some of these results are doubtful; see the notes after them.", "structure": {"cell": {"a": 3.303, "b": 5.757, "c": 4.001}, "sites": [["Sn", "2a", 0, 0.2295, 0], ["O", "2a", 0, 0.8936, 0.2156]], "relaxed_in": "r²SCAN+rVV10", "starting_structure": "a calculated one from the Materials Project"}, "values": {"host_band_gap_eV": 2.08, "stable_charges": [1, 0], "transition_levels": [{"charges": "+1/0", "above_valence_band_eV": 2.04, "below_conduction_band_eV": 0.04, "kind": "shallow donor"}]}, "ground_state": {"method": "r²SCAN+rVV10", "program": "our DFT code", "energy_above_hull_meV_per_atom": 130, "magnetic_order": "none"}, "notes_on_the_results": {"notes": ["VASP then ran HSE06 on two of the defect's structures and on the perfect cell, with the atoms held. Those are the states that were stable in r²SCAN or might become so, and the hybrid hasn't tested any other charge. The valence-band top is the perfect cell's highest level, moved by r²SCAN's step from its k-point to the true top, and the gap of 2.1 eV is HSE06's by our DFT code. These values leave out spin–orbit coupling, which narrows the ground state's gap by 0.08 eV.", "As the Fermi level rises through the gap, the defect's charge goes from +1 to 0. (+1/0) is shallow: no deeper state of its electron was found, and a hydrogen-like model with a calculated band mass of 0.35 free-electron masses binds it by roughly 0.036 eV. No negative state was found to be stable in the gap.", "Counting from the valence-band top, the study from r²SCAN+rVV10's energies, in the same gap, has (+1/0) shallow, about 0.036 eV from the conduction-band bottom by a hydrogen-like model.", "At a charge of +1, it has 5 O at 2.17 to 2.58 Å, where Sn had 3 O at 2.12 Å, and lies 0.6 Å off the site.", "In HSE06 some of the charge is in a band at a charge of 0, so that state is left out.", "At a charge of +1, HSE06 leaves a force of 0.8 eV/Å, net of any in the perfect cell, on an atom, so that state might gain up to some tenths of an eV by relaxing.", "The 4f electrons of Gd are held in the core, so any band edge, level or trapping that they would bring is left out. At a charge of −1 the extra electrons spread widely from each of the search's usual starting structures that settled in PBEsol, whose conduction band lies too low. So three distorted starting structures were relaxed again at a k-point where that band lies 0.51 eV higher. None gave a settled structure with those electrons localised in the gap. A DX centre isn't ruled out.", "These further numbers aren't settled. A state at a charge of 0 isn't counted, since some of the charge is in a band. If it is counted, then by HSE06's own states, at +1 and 0, (+1/0) lies 0.15 eV below the conduction-band bottom. The energy of so spread an electron depends on the cell. At its one k-point, the perfect crystal's lowest empty level lies 0.15 eV above the conduction-band bottom, and the electron gains up to 0.14 eV by exchange with itself.", "The remaining notes are on the crystal's structure and ground state.", "Another structure of this formula, a measured one (COD 1100021) in space group P4/nmm, lies 91 meV per atom below the crystal."]}, "run_times": {"this_property": ["Our DFT code, r²SCAN single point, 2 runs (4 atoms): 3 s (120 k-points) and 7 s (490 k-points) on 4 vCPUs (Intel Xeon 6975P-C).", "Our DFT code, r²SCAN single point with band energies, 3 runs (4 atoms, 120 k-points): from 3 s (bands at 20 k-points) to 8 s (bands at 151 k-points) on 4 vCPUs, summing to 15 s.", "Our DFT code, HSE06 single point with band energies (4 atoms, 120 k-points, bands at 5 k-points): 32 s on 16 vCPUs (AMD EPYC).", "Our DFT code, r²SCAN single point with band energies (4 atoms, 315 k-points, bands at 4 k-points): 5 s on 4 vCPUs (AMD EPYC).", "Our DFT code, r²SCAN DFPT Γ-point phonons, permittivity and Born charges with their ground state (4 atoms, 180 k-points, further k-points of its own for the field's response): 30 s on 4 vCPUs (Intel Xeon 6975P-C).", "pydefect, finite-size charge corrections, 9 runs: 1 to 3 s each on 4 vCPUs, summing to 18 s.", "Its runs, timed or not, include those on the perfect crystal, and the semilocal search for the defect's structures."]}}